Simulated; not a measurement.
{"series": "Permittivity and gap: perovskite ATaO₃, as a (001) film at +1% biaxial strain", "what_changes": "A", "about": "These values are gathered from the members' own records, and the series may have further members that aren't given here. A pair of members is compared in the methods that have both. The methods disagree on it if two put it in opposite orders, each by more than any stated margin, and it's otherwise too close to tell if one is within that margin. Signs are counted likewise. A percentage is null where the mean size is within the margin. Agreement between methods doesn't show that they're right.", "quantities": [{"quantity": "1000 over the static permittivity normal to the film", "methods_and_checks": ["DFT in VASP at 0 K, in small ordered cells, from structures that the learned potential PET-MAD proposed. Each functional has its own relaxations. A ferroelectric cell's permittivity is that of one frozen domain. So a dopant or strain that makes it more polar can lower it here, and yet raise it at room temperature, by bringing the Curie point nearer. No such permittivity has a check against measurements. Of the checks against measurements that bear on such cells, r²SCAN+rVV10 passed 2 and missed 3, as the members' records say. "]}, {"quantity": "1000 over the mean static permittivity", "methods_and_checks": ["DFT in VASP at 0 K, in small ordered cells, from structures that the learned potential PET-MAD proposed. Each functional has its own relaxations. A ferroelectric cell's permittivity is that of one frozen domain. So a dopant or strain that makes it more polar can lower it here, and yet raise it at room temperature, by bringing the Curie point nearer. No such permittivity has a check against measurements. Of the checks against measurements that bear on such cells, r²SCAN+rVV10 passed 2 and missed 3, as the members' records say. "]}, {"quantity": "the permittivity between fields of ±1 MV/cm normal to the film", "methods_and_checks": ["DFT in VASP at 0 K, in small ordered cells, from structures that the learned potential PET-MAD proposed. Each functional has its own relaxations. Of the checks against measurements that bear on such cells, r²SCAN+rVV10 passed none and missed 1, as the members' records say."]}, {"quantity": "the gap, in eV", "methods_and_checks": ["DFT in VASP at 0 K, in small ordered cells, from structures that the learned potential PET-MAD proposed. Each functional has its own relaxations, but for the hybrids and any G₀W₀, which are on the r²SCAN+rVV10 structures. Of the checks against measurements that bear on such cells, HSE06 passed 1 and missed none, as the members' records say."], "agreement": {"margin": 0.02, "all methods": {"on_each_pair's_order": {"agree": 1, "disagree": 0}}, "PBEsol against r²SCAN+rVV10": {"on_each_pair's_order": {"agree": 1, "disagree": 0}, "mean_difference": -0.555, "mean_absolute_difference_as_percent_of_the_mean_size": 19.1}, "LDA against r²SCAN+rVV10": {"on_each_pair's_order": {"agree": 1, "disagree": 0}, "mean_difference": -0.54, "mean_absolute_difference_as_percent_of_the_mean_size": 18.6}, "HSE06 against r²SCAN+rVV10": {"on_each_pair's_order": {"agree": 1, "disagree": 0}, "mean_difference": 0.97, "mean_absolute_difference_as_percent_of_the_mean_size": 33.4}, "dielectric-dependent hybrid against r²SCAN+rVV10": {"on_each_pair's_order": {"agree": 1, "disagree": 0}, "mean_difference": 1.19, "mean_absolute_difference_as_percent_of_the_mean_size": 41.0}}}]}